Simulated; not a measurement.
{"formula": "Sc6Se2S3", "space_group": "C2/m", "property": "optical response and colour of a metal", "method": {"name": "r²SCAN", "program": "dft", "known_error": "In our tests on 21 metals, its reflectance near 633 nm missed the measured one by 4 percentage points in the median, but by 19 to 28 in copper, TiN and AuAl₂, and in an earlier test by 38 in VN."}, "notes": ["The spectrum is that of independent particles, without local fields or spin–orbit coupling. The free electrons' damping isn't calculated, but taken as 0.1 eV. The transitions between bands are smeared by 0.1 eV, and their lifetimes, which would smooth peaks and dips, are left out.", "A reflectance is a flat surface's at normal incidence, and the colour is that of its mirror reflection in daylight. They and ε are means over polarisations. The film is free-standing and has that mean ε, and the sunlight is AM1.5G. The sphere is far smaller than the wavelength, and a value for a range is a mean over photon energy.", "The lowest plasmon is taken as the first energy at which ε₁ rises through zero with an ε₂ under 2, or under 5 if that zero is sharp. The strongest peak of energy loss can lie far higher. Over 8 eV ε₁ often grazes zero, so the plasmon can be many eV wide, and another zero could have counted. Its energy hasn't been tested against measurement."], "values": {"unscreened_plasma_energy_of_free_electrons_eV": 2.54, "least_unscreened_plasma_energy_over_polarisations_eV": 1.93, "polarisation_of_plasmon_and_onset": "in the direction in which the crystal conducts best", "lowest_plasmon_eV": 18.76, "interband_onset_eV": null, "reflectance_percent": {"450 nm": 49, "550 nm": 58, "633 nm": 60, "650 nm": 60}, "permittivity_at_633_nm": {"ε1": -6.9, "ε2": 13}, "interband_ε2": {"0.5 eV": 78, "0.75 eV": 46, "1 eV": 28, "1.25 eV": 18, "1.5 eV": 19, "2 eV": 12, "3 eV": 3.3, "5 eV": 5.1}, "plasmonic_quality_−ε1/ε2_at_633_nm": 0.53, "colour_CIELAB": {"L*": 81, "a*": -3, "b*": 9, "C*": 10}, "sunlight_absorbed_by_an_opaque_piece_percent": 41, "daylight_through_a_10_nm_film_percent": 41, "width_of_hyperbolic_range_eV": 0.0, "absorption_of_a_small_sphere_in_water_um2_per_um3": {"400 to 700 nm": 41, "700 to 1350 nm": 6.9}, "mean_interband_ε2_from_800_to_2500_nm": 34}, "structure": {"cell": {"a": 6.404, "b": 11.106, "c": 6.496, "beta": 109.42}, "sites": [["Sc", "4i", 0.2583, 0, 0.2765], ["Sc", "8j", 0.2447, 0.166, 0.732], ["Se", "4g", 0, 0.1652, 0], ["S", "2c", 0, 0, 0.5], ["S", "4h", 0, 0.3305, 0.5]], "relaxed_in": "r²SCAN", "starting_structure": "a calculated one from the Alexandria database"}, "ground_state": {"method": "r²SCAN", "program": "dft", "energy_above_hull_meV_per_atom": 53, "magnetic_order": "none"}, "notes_on_the_results": {"notes": ["The free electrons' plasma energy is 2.54 eV (2.9 along b, 2.7 at 10° from a and 1.9 at 30° from c). The plasmon is given for light polarised in the direction in which the crystal conducts best. That polarisation's ε₁ first rises through zero at 3.19 eV, but with an ε₂ of 2.9 that is too damped to count as a plasmon. With such a loss a zero counts only if its width is under a fifth of its energy, and this one's width is 0.99 eV. The lowest zero that is sharp, or has little loss, is the plasmon at 18.76 eV.", "Up to 8 eV, the mean ε₂ of the transitions between bands has a local peak of 6.5 at 5.4 eV. For light polarised in the direction in which the crystal conducts best, the ε₂ of the transitions between bands is already over 1 at 0.3 eV, the lowest energy that is looked at, so no onset is given. A clear window, in which it stays under 1 just above the plasmon, is looked for only where the plasmon lies under 5 eV.", "At 633 nm, depending on the polarisation, the reflectance runs from 58 to 63%, a contrast of 4 points by the unrounded values.", "Between 0.5 and 5 eV, a small sphere of it in water absorbs with its most prominent peak at 2.85 eV, where its cross-section for each volume is 72 μm² per μm³ and ε is −2.3 + 3.8i for the polarisation that absorbs most. The sphere's plasmon needs ε₁ near −3.5 and a small ε₂.", "From 0.3 eV, the lowest energy that is looked at, to 0.79 eV, ε₁ is negative for one polarisation and positive for another, and that is the widest of several such stretches. But to count as hyperbolic it has to be larger in size than ε₂ in both, and no such range is 0.05 eV wide. Within that stretch it comes nearest at 0.50 eV, where ε is −50 + 100i along b and 9.1 + 56i nearly perpendicular to the ab plane."]}, "run_times": {"this_property": ["r²SCAN single point with independent-particle optics (11 atoms, 288 k-points, 93 empty bands): 17 min on 16 vCPUs (Intel Xeon)."]}}